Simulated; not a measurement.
{"formula": "SrCd2Ga2", "space_group": "I4/mmm", "property": "orbital make-up of the electronic states", "method": {"name": "r²SCAN, with Löwdin's projections of the states", "program": "our DFT code", "known_error": "In our tests on 61 crystals, our DFT code and VASP agreed within 0.05 eV on a centre and 1 point on a share nine times in ten, but another choice of orbitals often changes a share by 10 to 60% of itself, and typically moves a centre by 0.1 eV, or by 0.3 for an early metal's d and 0.7 for a metal's p."}, "notes": ["Our DFT code projects the states on free atoms' orbitals, made orthogonal by Löwdin's method, and our own script averages over energy, so counts and shares are approximate.", "A shell's centre is the mean energy of the middle 80% of its filled states, over all its element's atoms, and its marks are the means around their 10% and 90% points. Its count includes its share of the bonds, so a formally empty shell has one too.", "In our tests against measurement (in arXiv:1505.05245 and arXiv:2007.11150), r²SCAN put the d states of Zn and Cd 1.6 to 3.2 eV too high.", "Energies are from the Fermi level, and states are counted down to −17 eV. A shell may have gaps between its marks, so its centre is a mean and needn't be a level. Weight in a distant band can pull a mark far out, and the centre too.", "Densities of states are of both spins, and are converged to about 5%, except beside narrow peaks and in dips. Those at the Fermi level are averaged over about 0.1 eV, so beside a steep edge they take in its tail.", "The rest of the states lies in shells that aren't named, such as most elements' outer s, or in no orbital, as between the atoms. Most metals' empty p shells aren't projected on, so their neighbours' counts and shares take in part of that weight.", "The empty d shell of Sr is projected on for the shares, and not for the counts.", "The d shell of Sr is wide enough to take in part of the neighbours' states, so its weight at the Fermi level can be too high."], "values": {"filled_shells": {"Cd 4d": {"electrons_per_atom": 9.9, "centre_eV": -9.09, "lower_mark_eV": -9.5, "upper_mark_eV": -8.7}, "Ga 4s": {"electrons_per_atom": 1.4, "centre_eV": -6.29, "lower_mark_eV": -9.3, "upper_mark_eV": -2.1}, "Ga 4p": {"electrons_per_atom": 3.1, "centre_eV": -2.21, "lower_mark_eV": -6.2, "upper_mark_eV": -0.4}}, "states_at_the_fermi_level_per_eV_per_atom": 0.32, "mean_states_per_eV_per_atom_in_ranges_from_the_fermi_level": {"−1.5 to 0 eV": 0.49, "−0.3 to 0 eV": 0.38, "0 to 0.3 eV": 0.3, "0 to 1.5 eV": 0.24}, "shares_at_the_fermi_level_percent": {"Ga 4p": 60, "Sr 4d": 22, "Ga 4s": 4, "Cd 4d": 2, "the rest": 13}, "states_at_the_fermi_level_per_eV_per_atom_of_its_element": {"Sr 4d": 0.35, "Cd 4d": 0.014, "Ga 4s": 0.036, "Ga 4p": 0.48}}, "structure": {"cell": {"a": 4.54, "c": 11.35}, "sites": [["Sr", "2a", 0, 0, 0], ["Cd", "4d", 0, 0.5, 0.25], ["Ga", "4e", 0, 0, 0.3906]], "relaxed_in": "r²SCAN", "starting_structure": "a calculated one from the Materials Project"}, "ground_state": {"method": "r²SCAN", "program": "our DFT code", "energy_above_hull_meV_per_atom": 0, "magnetic_order": "none"}, "notes_on_the_results": {"notes": ["Within 1.5 eV of the Fermi level the density of states, per eV and atom and averaged over about 0.1 eV, is highest (0.60) at −0.90 eV. It stays above half of that from −1.78 to +0.13 eV, which reaches beyond those 1.5 eV. Within 1.5 eV of the Fermi level it is lowest (0.16) at +1.20 eV."]}, "run_times": {"this_property": ["Our DFT code, r²SCAN single point with density of states, 2 runs (5 atoms, 9×9×9 k-mesh, 16×16×16 k-mesh for the density of states): 14 s each on 16 vCPUs (AMD EPYC).", "Of these, the runs added for the analysis of the shells (methods run: r²SCAN) used 3.7 vCPU-minutes.", "Of these, the runs added for the analysis of the Fermi level (methods run: r²SCAN) used 3.7 vCPU-minutes.", "A calculation may also rest on runs that weren't added for it."]}}